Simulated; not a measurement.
{"formula": "CsK3Sb2O5", "space_group": "Cm", "property": "Bader charges", "method": {"name": "r²SCAN, with Bader's analysis of the density", "program": "our DFT code", "known_error": "In our tests on over 100 crystals, our DFT code's and VASP's mean charges of an element differed by 0.01 e in the median, and by about 0.3 e at most, in perchlorates, where our DFT code's match a calculation with all the electrons."}, "notes": ["A Bader charge is not an oxidation state: in a salt it's usually smaller, and in an alloy it also counts how the atoms share the space.", "Our own script averages the atoms' charges, and gives any maximum of the density on a bond between two like atoms of a non-metal or metalloid to those atoms.", "The values leave out spin–orbit coupling.", "The remaining notes are on the crystal's structure and ground state.", "The gap in r²SCAN is typically 20 to 30% too narrow, by our tests."], "structure": {"cell": {"a": 9.821, "b": 6.639, "c": 7.769, "beta": 98.98}, "sites": [["Cs", "2a", 0, 0, 0], ["K", "2a", 0.0004, 0, 0.5076], ["K", "2a", 0.334, 0, 0.3719], ["K", "2a", 0.6615, 0, 0.6469], ["Sb", "2a", 0.3601, 0, 0.835], ["Sb", "2a", 0.6609, 0, 0.2029], ["O", "2a", 0.5579, 0, 0.9568], ["O", "4b", 0.077, 0.2806, 0.3062], ["O", "4b", 0.3776, 0.2202, 0.6812]], "relaxed_in": "r²SCAN", "starting_structure": "a calculated one from the Open Quantum Materials Database"}, "values": {"mean_charges_e": {"Cs": 0.81, "K": 0.85, "Sb": 1.68, "O": -1.34}, "mean_basin_volumes_Å3": {"Cs": 35.7, "K": 21.0, "Sb": 28.1, "O": 19.1}}, "ground_state": {"method": "r²SCAN", "program": "our DFT code", "energy_above_hull_meV_per_atom": 22, "magnetic_order": "none"}, "run_times": {"this_property": ["Our DFT code, r²SCAN single point with Bader charges (11 atoms, 180 k-points): 27 s on 4 vCPUs (AMD EPYC)."]}}